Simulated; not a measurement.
{"formula": "Ag4Au7Ga", "space_group": "P-1", "property": "electric field gradients and quadrupole couplings", "method": {"name": "r²SCAN", "program": "dft", "known_error": "These runs use's own PAW data, which differ from the ground state's."}, "notes": ["The gradients are for atoms at rest. Vzz is the tensor's principal value of largest size. A coupling is the size of eQVzz/h, for the isotope's tabulated quadrupole moment Q (Stone, IAEA, INDC(NDS)-0833, 2021). A site's number counts its element's sites in the structure's order.", "Spin–orbit coupling is left out, which can move the gradients at and beside Au. In our tests it moved some heavy elements' by next to nothing, and Bi's in Bi₂Se₃ by over half."], "caution": "Some of these results are doubtful; see the notes after them.", "values": {"sites": {"Ag1": {"Vzz_1e21_V_per_m2": -3.04, "asymmetry": 0.82}, "Ag2": {"Vzz_1e21_V_per_m2": 5.54, "asymmetry": 0.45}, "Au1": {"Vzz_1e21_V_per_m2": 12.1, "asymmetry": 0.16, "Vzz_axis": "at 71° to its shortest bond (to Ga)", "isotope": "197Au", "quadrupole_coupling_size_MHz": 160, "highest_NQR_line_MHz": 80.3}, "Au2": {"Vzz_1e21_V_per_m2": 10.6, "asymmetry": 0.52, "Vzz_axis": "at 86° to its shortest bond (to Au)", "isotope": "197Au", "quadrupole_coupling_size_MHz": 140, "highest_NQR_line_MHz": 73.0}, "Au3": {"Vzz_1e21_V_per_m2": -5.78, "asymmetry": 0.8, "Vzz_axis": "at 31° to its shortest bond (to Au)", "isotope": "197Au", "quadrupole_coupling_size_MHz": 76.4, "highest_NQR_line_MHz": 42.1}, "Au4": {"Vzz_1e21_V_per_m2": 3.7, "asymmetry": 0.72, "Vzz_axis": "at 69° to its shortest bond (to Ga)", "isotope": "197Au", "quadrupole_coupling_size_MHz": 48.9, "highest_NQR_line_MHz": 26.5}, "Ga": {"Vzz_1e21_V_per_m2": 16.8, "asymmetry": 0.51, "isotope": "69Ga", "quadrupole_coupling_size_MHz": 69.4, "highest_NQR_line_MHz": 36.1}}}, "structure": {"cell": {"a": 4.862, "b": 5.097, "c": 9.257, "alpha": 77.38, "beta": 86.98, "gamma": 82.38}, "sites": [["Ag", "2i", 0.1449, 0.0629, 0.6927], ["Ag", "2i", 0.402, 0.6903, 0.2283], ["Au", "1a", 0, 0, 0], ["Au", "2i", 0.2269, 0.6131, 0.5384], ["Au", "2i", 0.3099, 0.1626, 0.3841], ["Au", "2i", 0.4717, 0.2342, 0.0844], ["Ga", "1c", 0, 0.5, 0]], "relaxed_in": "r²SCAN", "starting_structure": "a calculated one from the Alexandria database"}, "ground_state": {"method": "r²SCAN", "program": "dft", "energy_above_hull_meV_per_atom": 73, "magnetic_order": "none"}, "notes_on_the_results": {"notes": ["At Au3, a coarser mesh of k-points changes the gradient by 7%.", "At Au4, a coarser mesh of k-points changes the gradient by 12%.", "By Löwdin's projections in the DFT code, Au1's d orbitals hold 9.70 electrons, and dxy + dx²−y² − (dxz + dyz)/2 − dz² is −0.05, with z along the axis of Vzz; Au2's d orbitals hold 9.79 electrons, and dxy + dx²−y² − (dxz + dyz)/2 − dz² is −0.02, with z along the axis of Vzz; Au3's d orbitals hold 9.79 electrons, and dxy + dx²−y² − (dxz + dyz)/2 − dz² is +0.01, with z along the axis of Vzz. These counts move charge from anions to cations, so they compare only between sites with like neighbours, and to about 0.03 electron. A positive imbalance makes Vzz more positive, but uneven p orbitals, which aren't counted, often outweigh it.", "The gradient at Au1, Au2, Au3 and Au4 is less sure than the known error says. Those of linear gold(I) were 11 to 38% too small, and those of square-planar gold(III) up to 1.9 mm/s off, most of all where the measured one is near zero.", "At Ag1, Ag2 and Ga, a coarser mesh of k-points may change the gradient by up to a quarter, or by 0.04 × 10²¹ V/m² where it is small.", "Where the asymmetry is near 1, Vzz's sign and axis say little."]}, "run_times": {"this_property": ["r²SCAN single point with electric field gradients (12 atoms, 910 k-points): 58 s on 16 vCPUs (Intel Xeon).", "r²SCAN single point with electric field gradients on a coarser k-mesh as a check (12 atoms, 440 k-points): 63 s on 16 vCPUs (Intel Xeon).", "r²SCAN single point (12 atoms, 400 k-points): 65 s on 16 vCPUs (Intel Xeon).", "Together these used 50 vCPU-minutes."]}}